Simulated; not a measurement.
{"formula": "K2MgPa2Se6", "space_group": "C2/m", "property": "magnetic ground state among collinear orders", "method": {"name": "r²SCAN+rVV10", "program": "dft", "known_error": "On compounds of Ce, Yb and the actinides in our tests, it told rightly whether a magnet has a net moment or is an antiferromagnet in 29 of 41, and gave moments to 30 of 43 that have no magnetic order. Its competing phases and elements may have used any of our builds. Put on one zero, their energies agreed within 0.13 meV per atom in nine of ten, but about one magnetic run in fifty ended in another state."}, "notes": ["The moments are spins alone, and a site's is that within a sphere whose radius is about 0.4 of its atom's shortest bond.", "The values with spin–orbit coupling rest on a further run, with no atom moved and the spins started along c. All the others leave it out.", "Few compounds of Pa have been made, so a missing competing phase is likelier than usual.", "A partly filled 5f shell has several states in r²SCAN, and a calculation can end in one that is up to 0.1 eV per atom above the lowest, with another gap and another ranking of the magnetic orders.", "The moments on protactinium are the spins alone, without the orbital moment, which opposes the spin and is usually as large or larger. The real moments on protactinium, and their order, may be quite different, or they may vanish.", "The fillings of the 5f orbitals in these states weren't compared, so some of the difference between them may not be a coupling of the spins.", "r²SCAN puts the filled 5f levels of protactinium too high and the empty ones too low, so the real gap may be much wider than r²SCAN's.", "With spin–orbit coupling a gap in r²SCAN+rVV10 is usually too narrow, so it needn't be nearer the real one than the gap without."], "caution": "Some of these results are doubtful; see the notes after them.", "values": {"magnetic_order": "antiferromagnetic", "kind_of_order_is_decided_in_this_method": true, "net_moment_μB_per_formula_unit": 0.0, "site_moments_μB": {"Pa": [0.98, -0.98]}, "with_spin_orbit": {"sizes_of_spin_moments_μB": {"Pa": 0.89}}, "without_it_on_the_same_k_points": {"sizes_of_spin_moments_μB": {"Pa": 0.98}}, "list_of_orders": [{"order": "spins opposed in all of the Pa–Pa pairs at 4.14 Å and all at 8.04 Å", "energy_meV_per_magnetic_atom": -159}, {"order": "the ground state's order (spins opposed in all of the Pa–Pa pairs at 4.14 Å and none at 8.04 Å)", "energy_meV_per_magnetic_atom": -159}, {"order": "spins opposed in 2/3 of the Pa–Pa pairs at 4.14 Å and none at 8.04 Å", "energy_meV_per_magnetic_atom": -157}, {"order": "spins opposed in 2/3 of the Pa–Pa pairs at 4.14 Å and all at 8.04 Å", "energy_meV_per_magnetic_atom": -157}, {"order": "parallel spins", "energy_meV_per_magnetic_atom": 0}]}, "structure": {"cell": {"a": 7.161, "b": 12.409, "c": 8.043, "beta": 107.14}, "sites": [["K", "4g", 0, 0.1663, 0], ["Mg", "2c", 0, 0, 0.5], ["Pa", "4h", 0, 0.3337, 0.5], ["Se", "4i", 0.2576, 0, 0.2988], ["Se", "8j", 0.2325, 0.1649, 0.7037]], "relaxed_in": "r²SCAN+rVV10", "starting_structure": "a calculated one from the Alexandria database"}, "ground_state": {"method": "r²SCAN+rVV10", "program": "dft", "energy_above_hull_meV_per_atom": 30}, "notes_on_the_results": {"notes": ["By their coarse meshes of k-points, the list's energies can be several meV off.", "Spins are opposed in all of the Pa–Pa pairs at 4.14 Å. The spins form alternating (010) layers, 2.1 to 4.1 Å apart.", "This is the lowest state found from 13 collinear starts. The list's distances and energies, per Pa, are from rougher runs with fewer k-points, on the structure to which parallel spins first relaxed. With the full k-points, and relaxed only where that promised a gain, this state lies 142 meV per Pa below parallel spins. Relaxing this order promised next to no gain, so its structure is the one to which the parallel start relaxed. The list leaves out further states, from −14.8 up. In the list, the state at 0 is a metal."]}}